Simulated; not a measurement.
{"formula": "PtGeS3", "space_group": "C2/m", "property": "band gap under pressure", "method": {"name": "r²SCAN+rVV10, from cells of slightly less and more volume with the shape and atoms relaxed, at 0 K", "program": "dft", "known_error": "In our tests of r²SCAN on nine mostly stiff crystals without moments, the gap's dE/d ln V was on average 1.0 eV from the measured one and its dE/dP 7 meV per GPa, though a soft crystal's error per GPa can be many times that."}, "notes": ["Its molecules, chains or layers are only weakly bound to one another, so the modulus, and any slope per GPa, is rough.", "The slopes leave out spin–orbit coupling, which can change them.", "The remaining notes are on the crystal's structure and ground state.", "The gap in r²SCAN+rVV10 is typically 20 to 30% too narrow, by our tests."], "values": {"gap_slope_with_pressure_meV_per_GPa": -63.0, "gap_slope_with_log_volume_eV": 1.51, "least_direct_gap_slope_with_log_volume_eV": 1.51, "hydrostatic_bulk_modulus_GPa": 23.9}, "structure": {"cell": {"a": 14.324, "b": 3.479, "c": 9.167, "beta": 109.06}, "sites": [["Pt", "4i", 0.1182, 0, 0.4786], ["Ge", "4i", 0.4184, 0, 0.1928], ["S", "4i", 0.1265, 0, 0.9674], ["S", "4i", 0.3242, 0, 0.3469], ["S", "4i", 0.4164, 0, 0.6994]], "relaxed_in": "r²SCAN+rVV10", "starting_structure": "a calculated one from the Alexandria database"}, "ground_state": {"method": "r²SCAN+rVV10", "program": "dft", "energy_above_hull_meV_per_atom": 52, "band_gap_eV": 1.34, "band_gap_with_spin_orbit_eV": 1.28, "magnetic_order": "none"}, "notes_on_the_results": {"notes": ["With 2% less and more volume (steps of 0.02 in ln V), and the shape and atoms relaxed, the pressure changes by +0.53 and −0.42 GPa, which is a bulk modulus of 23.9 GPa. Each 1% of volume changes a by 0.48%, b by 0.05% and c by 0.52%, and the angles too.", "The r²SCAN+rVV10 gap changes by −30 meV when squeezed and by +30 meV when stretched, so dE/d ln V is 1.51 eV and dE/dP is −63.0 meV per GPa.", "The gap stays direct, so the least direct gap has nearly the same slope."]}, "run_times": {"this_property": ["r²SCAN+rVV10 relaxation in a fixed cell, 9 runs (10 atoms, 180 k-points): from 8 s (1 step) to 18 s (6 steps) on 16 vCPUs (AMD EPYC), summing to 1.9 min.", "r²SCAN+rVV10 single point with band energies (10 atoms, 60 k-points, bands at 50 k-points): 14 s on 4 vCPUs (AMD EPYC).", "r²SCAN+rVV10 single point with band energies, 2 runs (10 atoms, 60 k-points, bands at 50 k-points): 7 s each on 16 vCPUs (AMD EPYC).", "Together these used 35 vCPU-minutes."]}}